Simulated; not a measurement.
{"formula": "CoS2", "space_group": "Pa-3", "property": "the elastic constants, and the bulk, shear and Young's moduli", "method": {"name": "small strains, starting from the crystal as relaxed in r²SCAN", "program": "VASP 6.6.1", "run_in": "r²SCAN", "as_run": ["VASP strained the relaxed crystal, in r²SCAN."], "in_general": "The cell is strained slightly along each independent direction, its atoms are relaxed, and the elastic constants are read from the stresses, in the ground state's own method and magnetic order. The moduli are Hill's means for a dense polycrystal at 0 K. They say how a perfect crystal gives at first, and nothing of when it yields or breaks. Our DFT code, VASP or ABINIT gives the forces and stresses, and our own scripts fit the constants to them. Outside our DFT code they also relax the atoms, and they correct VASP's stress for its cutoff.", "caveats": ["The ground state's runs didn't search the filling of the open d or f shell, so a state of lower energy, perhaps with a gap, may have been missed."]}, "notes": ["VASP strained the relaxed crystal, in r²SCAN."], "values": {"bulk_modulus_in_GPa": 116, "shear_modulus_in_GPa": 65, "Young's_modulus_in_GPa": 164}, "structure": {"cell": {"a": 5.528}, "sites": [["Co", "4a", 0, 0, 0], ["S", "8c", 0.3905, 0.3905, 0.3905]], "relaxed_in": "r²SCAN", "starting_structure": "a measured one from the Crystallography Open Database"}, "notes_on_the_results": {"notes": ["Elastic constants in GPa (atoms relaxed under strains of about 2%): C₁₁ = 182, C₁₂ = 82.4, C₄₄ = 77.6.", "A polycrystal, by Hill's mean: bulk modulus 116 GPa, shear modulus 65.1 GPa, Young's modulus 164 GPa, Poisson's ratio 0.26."]}, "run_times": {"this_calculation": ["The learned potential PET-OMat, finite-difference Hessian to precondition DFT's relaxation, 3 runs (12 atoms): 13 to 15 s each on 4 vCPUs (AMD EPYC), summing to 43 s.", "VASP, r²SCAN relaxation in a fixed cell for the elastic constants, 3 runs (12 atoms, 11×11×11 k-mesh, spin-polarised): from 10 min (2 steps) to 72 min (3 steps) on 32 vCPUs, summing to 2.3 h.", "Together these used 74 vCPU-hours."]}}